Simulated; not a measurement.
{"formula": "PdV3S6", "space_group": "P-1", "property": "band gap", "method": {"name": "HSE06, without phonons or spin–orbit coupling", "program": "dft", "known_error": "In our tests HSE06 left no gap in two magnets that are measured to have one of about 1 eV or more."}, "notes": ["The calculation keeps the crystal's symmetry, so it could miss a gap that needs orbitals or charges to order, or atoms to pair.", "The remaining notes are on the crystal's structure and ground state.", "Without a U, r²SCAN can turn an insulating sulfide or selenide with moments into a metal, as r²SCAN did GaV₄S₈ in our tests, though most such metals had no gap in HSE06 either.", "r²SCAN can give a metal moments that are too large, or that the real one lacks, and can choose the wrong order."], "caution": "The crystal's structure or ground state is in some doubt; see the notes after the results.", "values": {"band_gap_eV": 0.0}, "structure": {"cell": {"a": 5.839, "b": 5.797, "c": 6.628, "alpha": 89.98, "beta": 114.78, "gamma": 118.59}, "sites": [["Pd", "1a", 0, 0, 0], ["V", "1g", 0, 0.5, 0.5], ["V", "2i", 0.3654, 0.1978, 0.5217], ["S", "2i", 0.1423, 0.9038, 0.7308], ["S", "2i", 0.1765, 0.7614, 0.2615], ["S", "2i", 0.4845, 0.5776, 0.7453]], "relaxed_in": "r²SCAN", "starting_structure": "a calculated one from the Alexandria database"}, "ground_state": {"method": "r²SCAN", "program": "dft", "energy_above_hull_meV_per_atom": 67, "band_gap_eV": 0.0, "magnetic_order": "antiferromagnetic", "kind_of_order_is_decided_in_this_method": false}, "notes_on_the_results": {"notes": ["The bands touch, cross or nearly do, so any gap is under 0.05 eV.", "The band edges aren't followed once the gap has closed, so how far the bands overlap or have crossed is unknown.", "The remaining notes are on the crystal's structure and ground state.", "The magnetic order is undecided, since the lowest states are too close to rank with confidence.", "Against the structure on which the magnetic orders were first compared, the lowest one's relaxation strains the crystal by up to 2.1% and shifts atoms by up to 0.06 Å."]}, "run_times": {"this_property": ["HSE06 single point with band energies, 2 runs (20 atoms, 60 k-points, bands at 16 k-points, spin-polarised): 2.0 to 3.5 min each on 32 vCPUs.", "PBEsol+U single point, 6 runs (20 atoms, 12 k-points, spin-polarised): 18 to 23 s each on 4 vCPUs (AMD EPYC), summing to 2.1 min.", "PBEsol+U search for the lowest filling of the orbitals (20 atoms, 12 k-points, spin-polarised, light settings): 4.8 min on 4 vCPUs (AMD EPYC).", "Together these used 3.4 vCPU-hours."]}}